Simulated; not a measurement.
{"formula": "BaP2O6", "space_group": "P2_1/c", "property": "vacancy", "of": {"defect": "P vacancy", "site": ["P", "4e", 0.2069, 0.7045, 0.5781], "charge": 0}, "method": {"name": "r²SCAN supercell, relaxed in a fixed cell", "program": "dft", "known_error": "In 25 pure metals the vacancy's energy was 0.3 eV from the measured one on average and up to 1.1 eV off, and five vacancies other than O's in compounds with a gap were 0.2 to 1.1 eV too low; no alloy or metallic compound was checked, and of magnetic compounds only two oxides, whose O vacancies were 0.3 and 0.9 eV too high."}, "notes": ["It is in a supercell of 72 atoms that repeats every 10.2 Å.", "In the compound the chemical potential of P is at most its element's, and wherever it is lower, the vacancy costs less by as much.", "Only the neutral defect was calculated, though in a crystal with a gap a charged one may cost less.", "An element's sites are numbered in the order in which the structure lists them.", "The remaining notes are on the crystal's structure and ground state.", "The gap in r²SCAN is typically 20 to 30% too narrow, by our tests."], "structure": {"cell": {"a": 7.539, "b": 6.932, "c": 11.783, "beta": 124.72}, "sites": [["Ba", "4e", 0.1805, 0.0967, 0.3236], ["P", "4e", 0.2069, 0.7045, 0.5781], ["P", "4e", 0.4565, 0.6068, 0.3363], ["O", "4e", 0.0648, 0.6836, 0.6281], ["O", "4e", 0.1134, 0.7255, 0.9357], ["O", "4e", 0.2901, 0.0302, 0.8174], ["O", "4e", 0.3171, 0.0029, 0.1021], ["O", "4e", 0.4069, 0.6591, 0.1849], ["O", "4e", 0.4985, 0.7087, 0.9128]], "relaxed_in": "r²SCAN", "starting_structure": "a measured one from the Crystallography Open Database"}, "values": {"formation_energy_with_its_atom_put_in_its_element_eV": 10.32, "the_same_with_no_atom_moved_eV": 15.53, "element_as": "black P (space group Cmce; measured enthalpies usually start from red P or else from white P, which lies higher)", "change_of_net_moment_muB": 1.0}, "ground_state": {"method": "r²SCAN", "program": "dft", "energy_above_hull_meV_per_atom": 0, "magnetic_order": "none"}, "notes_on_the_results": {"notes": ["Of the sites that DFT relaxed, the cheapest is P1.", "Relaxing moves the nearest atoms: 4 O by between 0.16 Å inwards and 0.43 Å outwards. That counts only the distance from the site, and the whole move is up to 1.59 Å. The distances that shorten by 0.4 Å or more, to under 3.6 Å, are 1 O–O from 2.57 to 1.20 Å, 1 Ba–O from 3.37 to 2.71 Å, 1 Ba–O from 3.20 to 2.72 Å, 1 O–P from 3.90 to 3.33 Å, 1 O–O from 3.15 to 2.63 Å, 1 O–P from 4.73 to 3.54 Å and 6 more, which may include new bonds.", "Some of its spins oppose each other, with up to 0.6 μB on one atom. The crystal's gap in r²SCAN is 6.39 eV, and the vacancy leaves 3.0 electrons in it, about 0.4 eV above the valence band, and 1.0 electrons in it, about 0.9 eV above the valence band, and 1.0 empty states in it, about 1.3 eV above the valence band, and 2.0 empty states in it, about 2.6 eV above the valence band. Further filled levels lie up to about 0.2 eV above the valence band.", "A learned potential (PET-OMat) gave DFT its first guesses, and found no other low minimum by pushing the atoms around this vacancy. 20 further starting structures for DFT had a new bond or two between the vacancy's anions, or one anion moved into the empty site. Those gave no clearly lower form. Also relaxed: P2 from its first guess, 0.21 eV higher (its largest move is O's 1.56 Å, its shortest new contact is O–O at 1.19 Å and its highest filled level lies about 0.9 eV above the valence band); P1 from the undistorted crystal, 0.56 eV higher (its largest move is O's 1.32 Å, its shortest new contact is O–O at 1.22 Å and its highest filled level lies about 1.1 eV above the valence band); P1 from a starting structure with an anion in the empty site, 1.33 eV higher (its largest move is O's 1.75 Å, its shortest new contact is O–O at 1.33 Å and its highest filled level lies about 1.7 eV above the valence band); P1 from a starting structure with bonded anions, 1.39 eV higher; P1 from a starting structure with an anion in the empty site, 1.79 eV higher; P1 from a starting structure with bonded anions, 2.09 eV higher; P2 from a starting structure with bonded anions, 2.10 eV higher; P1 from a starting structure with bonded anions, 2.15 eV higher; P2 from a starting structure with an anion in the empty site, 2.53 eV higher; P2 from a starting structure with bonded anions, 2.61 eV higher; P2 from a starting structure with an anion in the empty site, 3.03 eV higher."]}, "run_times": {"this_property": ["The learned potential PET-OMat, relaxations of a supercell with a vacancy (71 atoms, 2 defect positions): 4.4 min on 16 vCPUs (AMD EPYC).", "r²SCAN relaxation in a fixed cell, 51 runs (9 k-points): from 45 s (71 atoms, 10 steps) to 2.7 min (71 atoms, spin-polarised, 19 steps) on 16 vCPUs (AMD EPYC), summing to 71 min.", "r²SCAN single point, 54 runs: from 11 s (36 atoms, 32 k-points) to 65 s (71 atoms, 9 k-points, spin-polarised) on 16 vCPUs (AMD EPYC), summing to 34 min.", "r²SCAN single point (36 atoms, 18 k-points): 21 s on 4 vCPUs (AMD EPYC).", "Together these used 29 vCPU-hours.", "Its runs, timed or not, include those on the perfect crystal, but not any shared ones behind its element's energy."]}}